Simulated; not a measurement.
{"formula": "C8H12N2NiO4S", "space_group": "Pmc2_1", "property": "relaxed structure and formation energy", "method": {"name": "r²SCAN+rVV10", "program": "dft", "known_error": "On molecular and organic crystals with hydrogen in our tests, none with a Hubbard U, it put 14 formation energies 0.1 eV per atom below their measured enthalpies, and made volumes 5% too small, on average. Its competing phases and elements may have used any of our builds. Put on one zero, their energies agreed within 0.13 meV per atom in nine of ten, but about one magnetic run in fifty ended in another state."}, "notes": ["The hull is built from a list of measured and predicted phases of these elements, in the same method. Most of those were relaxed by a learned potential and then loosely by DFT, which in a few left the potential's cell as it was.", "In our tests the cohesive energies of 22 transition metals missed by 0.4 eV per atom on average, and a compound carries its elements' errors in proportion.", "The formation energy leaves out zero-point energy, which matters with so much hydrogen, and in our tests those of compounds rich in N–H bonds lay 0.06 to 0.19 eV per atom below their measured enthalpies.", "An organic compound can lie far above the hull and still keep, since its bonds change only over high barriers.", "The groups are judged by their atoms' distances, and leave out bonds to metals.", "A label such as H1 counts that element's sites, in the structure's order.", "The formation energy is relative to N₂ molecules, H₂ molecules, ferromagnetic fcc Ni, graphite, O₂ molecules and orthorhombic S₈.", "Our list of phases has no other structure of this formula, so none was compared.", "Without a U, the gap in r²SCAN+rVV10 of a compound with moments on an open d shell can be several times too narrow.", "r²SCAN+rVV10 can choose the wrong magnetic order, or give one to a crystal that really has none."], "caution": "Some of these results are doubtful; see the notes after them.", "values": {"formation_energy_eV_per_atom": -0.425, "energy_above_hull_meV_per_atom": 154, "cohesive_energy_eV_per_atom": 4.66, "band_gap_eV": 3.15, "gap_is_direct": false, "least_direct_gap_eV": 3.39, "density_g_per_cm3": 1.99, "volume_Å3_per_atom": 8.67, "magnetic_order": "ferromagnetic", "kind_of_order_is_decided_in_this_method": false, "net_moment_μB_per_formula_unit": 2.0, "covalent_groups_of_non_metals_per_formula_unit": {"C8H12N2": 1, "SO4": 1}, "dimensions_of_bonding": 3, "is_polar": true, "nearest_neighbours_Å": {"N–H": 1.02, "H–C": 1.09, "C–C": 1.39, "O–S": 1.48, "Ni–O": 2.04}, "neighbours": {"N": "2 H at 1.02 Å (105° apart), 1 C at 1.47 Å and 1 Ni at 2.05 Å (C–N–Ni 113°)", "H1, H2, H3, H4 and H5": "1 C at 1.09 Å", "H6 and H7": "1 N at 1.02 Å, facing 1 O at 2.06 to 2.23 Å (N–H···O 128 to 140°)", "Ni": "4 O (1 at 2.04, 1 at 2.08 and 2 at 2.20 Å) and 2 N at 2.05 Å [NiO₄N₂ octahedron, angles 65 to 102°]", "C1, C2 and C4": "1 H at 1.09 Å and 2 C at 1.39 Å (C–C–C 120 to 122°)", "C3": "3 C (2 at 1.39 and 1 at 1.51 Å)", "C5": "2 H at 1.09 Å (106° apart), 1 N at 1.47 Å and 1 C at 1.51 Å (N–C–C 117°)", "O1, O2 and O3": "1 S at 1.48 to 1.49 Å and 1 Ni at 2.04 to 2.20 Å (S–O–Ni 94 to 135°)", "S": "4 O (3 at 1.48 and 1 at 1.49 Å)"}, "lowest_mixture_of_other_formulas": [{"formula": "(NH4)2CO3·H2O", "space_group": "Pnma", "share_of_atoms": 0.304, "formation_energy_eV_per_atom": -0.855, "structure_is_from": "OQMD"}, {"formula": "C", "share_of_atoms": 0.268}, {"formula": "NH3·H2O", "space_group": "Pbca", "share_of_atoms": 0.25, "formation_energy_eV_per_atom": -0.675}, {"formula": "H2O", "space_group": "R-3", "share_of_atoms": 0.107, "formation_energy_eV_per_atom": -1.067, "structure_is_from": "the Materials Project"}, {"formula": "NiS", "space_group": "P6_3/mmc", "share_of_atoms": 0.071, "formation_energy_eV_per_atom": -0.506}], "energy_above_that_mixture_meV_per_atom": 154}, "structure": {"cell": {"a": 10.636, "b": 4.755, "c": 9.602}, "sites": [["N", "4c", 0.3501, 0.0531, 0], ["H", "2a", 0, 0.1456, 0.3644], ["H", "2a", 0, 0.3924, 0.7167], ["H", "4c", 0.2017, 0.4182, 0.1319], ["H", "4c", 0.2184, 0.2311, 0.4214], ["H", "4c", 0.2427, 0.0695, 0.8204], ["H", "4c", 0.3439, 0.008, 0.1034], ["H", "4c", 0.3712, 0.2619, 0.9954], ["Ni", "2b", 0.5, 0.1594, 0.4176], ["C", "2a", 0, -0.023, 0.4408], ["C", "2a", 0, 0.443, 0.1383], ["C", "4c", 0.1144, 0.1257, 0.9891], ["C", "4c", 0.1141, 0.3379, 0.0894], ["C", "4c", 0.2314, 0.0037, 0.4277], ["O", "2b", 0.5, 0.1004, 0.7483], ["O", "2b", 0.5, 0.4582, 0.5753], ["O", "4c", 0.3884, 0.4573, 0.2938], ["S", "2b", 0.5, 0.4096, 0.7284]], "relaxed_in": "r²SCAN+rVV10", "before_relaxation": {"source": "a measured one from the Crystallography Open Database", "space_group": "Pmc2_1", "cell": {"a": 10.688, "b": 4.84, "c": 9.697}, "sites": [["N", "4c", 0.3395, 0.079, 0], ["H", "2a", 0, 0.1412, 0.3489], ["H", "2a", 0, 0.4655, 0.7013], ["H", "4c", 0.1915, 0.3656, 0.113], ["H", "4c", 0.2347, 0.2128, 0.4139], ["H", "4c", 0.2478, 0.0519, 0.8223], ["H", "4c", 0.3282, 0.0233, 0.0844], ["H", "4c", 0.3499, 0.2561, 0.9889], ["Ni", "2b", 0.5, 0.1449, 0.4083], ["C", "2a", 0, 0.004, 0.4204], ["C", "2a", 0, 0.397, 0.1297], ["C", "4c", 0.1133, 0.095, 0.9723], ["C", "4c", 0.1136, 0.297, 0.0774], ["C", "4c", 0.2366, 0.014, 0.4148], ["O", "2b", 0.5, 0.1322, 0.7555], ["O", "2b", 0.5, 0.457, 0.5654], ["O", "4c", 0.3901, 0.4402, 0.2736], ["S", "2b", 0.5, 0.4296, 0.7179]]}}, "measured": ["Measured at 293 K: a = 10.688 Å, b = 4.840 Å and c = 9.697 Å (New Journal of Chemistry, 2018; COD 7057830). The relaxed volume is 3.2% smaller. In the measured cell, the relaxed fractional coordinates put every atom but H within 0.24 Å of its measured place, and every H within 0.36 Å. A measured place of H is often rough, above all where it was found with X-rays, which hardly see H and put it too near the atom that it is bonded to. One Ni atom's 2 nearest N in the measured crystal lie at a mean of 2.22 Å, and in the relaxed one the same atoms lie at a mean of 2.05 Å. Either the calculation or the measurement may be at fault, since published coordinates are often much less sure than the cell."], "notes_on_the_results": {"notes": ["DFT reaches this structure both by itself and after a learned potential has taken the relaxation's first steps. No distortion of lower symmetry was looked for, except any that an order of spins or orbitals brings, so the crystal may be unstable against one.", "Another state ties with parallel spins, which are shown by convention.", "The lowest orders that were compared lie within 1 meV per magnetic atom of each other, so in this method the crystal would order only below about 10 K, if at all, unless other pairs of spins couple more strongly.", "Through its 2 N and 4 O, Ni shares an edge with 1 S, and corners with 2 S. Through its 4 O, S shares an edge with 1 Ni, and corners with 2 Ni. That count leaves out C.", "The magnetic order is undecided, since the lowest states are too close to rank with confidence.", "The gap depends on the order: in r²SCAN+rVV10 and on the same k-points, another state, with opposed spins and no net moment, has a gap that is 0.06 eV wider.", "The band gap runs from the top of the valence bands at Γ in the majority spin to the bottom of the conduction bands at the zone-boundary point k = (0, 0.5, 0) in the other. The least direct gap within one spin lies at the zone-boundary point k = (0.5, 0, 0). Here k is in the reciprocal axes of the conventional cell."]}, "run_times": {"relaxation_and_ground_state": ["The learned potential PET-OMat, first guess at the structure, which DFT may not use (56 atoms): 13 s on 4 vCPUs (Intel Xeon).", "r²SCAN+rVV10 single point, 20 runs (spin-polarised): from 12 s (56 atoms, 12 k-points, light settings) to 92 s (112 atoms, 40 k-points) on 16 vCPUs (AMD EPYC), summing to 7.6 min.", "r²SCAN+rVV10 single point (56 atoms, 12 k-points, light settings): 18 s on 4 vCPUs (AMD EPYC).", "r²SCAN+rVV10 relaxation, 2 runs (56 atoms, spin-polarised): 41 s (12 k-points, 9 steps) and 59 s (24 k-points, 10 steps) on 16 vCPUs (AMD EPYC).", "r²SCAN+rVV10 single point with band energies, 2 runs (56 atoms, 80 k-points, spin-polarised): 90 s (bands at 23 k-points) and 99 s (bands at 60 k-points) on 16 vCPUs (AMD EPYC).", "Together these used 3.4 vCPU-hours."]}}